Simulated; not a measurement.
{"formula": "RbAgF3", "space_group": "I4/mcm", "property": "Seebeck coefficient against doping and temperature", "of": {"carriers": "holes"}, "method": {"name": "Boltzmann equation at a constant relaxation time, on r²SCAN's bands with spin–orbit coupling", "program": "The DFT code and BoltzTraP2 26.3.1", "known_error": "In our tests on six undoped semimetals at 300 K, it had the wrong sign in four, and missed the measured coefficients by 9 to 177 μV/K. In later tests with the DFT code on ScAs and WSi₂, whose bands overlap by over 1 eV, it had the right signs, and missed their small coefficients by up to 7 μV/K. Our only test on a doped crystal whose bands overlap by over 0.1 eV in r²SCAN was Cu₃SbSe₄, which is really a semiconductor, and there it missed measured coefficients by up to 340 μV/K."}, "notes": ["Each mass is that of one parabolic band with as many holes and the same conductivity or Seebeck coefficient. Those are of the holes alone, and count the undoped crystal's own among them.", "The values without an axis are for grains of all orientations side by side.", "While one sign of carrier conducts, the coefficient depends on how the relaxation time changes with energy, and not on its length. The second set of values has scattering in proportion to the density of states, which in doped crystals missed measurements by more, nearly always falling short, and sometimes had the wrong sign. Among undoped semimetals it had the measured sign in CoSi, NbP, NbAs, TaAs and ScAs, but on r²SCAN's bands not in Fe₂VAl.", "Doping only moves the Fermi level in the static crystal's bands, which is crude at 10²¹ per cm³. Phonon drag and polarons are left out, and whether the crystal can be so doped or so heated isn't calculated."], "caution": "Some of these results are doubtful; see the notes after them.", "structure": {"cell": {"a": 6.179, "c": 8.664}, "sites": [["Rb", "4a", 0, 0, 0.25], ["Ag", "4d", 0, 0.5, 0], ["F", "4b", 0, 0.5, 0.25], ["F", "8h", 0.2415, 0.7415, 0]], "relaxed_in": "r²SCAN", "starting_structure": "a measured one from the Crystallography Open Database"}, "values": {"net_doping_per_cm3": [1e+18, 1e+19, 1e+20, 1e+21], "seebeck_coefficient_microvolt_per_K": {"300 K": [-9, -9, -9, -2], "600 K": [-8, -8, -8, 0], "900 K": [-2, -2, -2, 5]}, "seebeck_coefficient_with_scattering_by_density_of_states_microvolt_per_K": {"300 K": [12, 13, 13, 15], "600 K": [24, 24, 24, 16], "900 K": [25, 25, 24, 14]}, "seebeck_coefficient_by_axis_microvolt_per_K": {"a": {"300 K": [-5, -5, -5, -1], "600 K": [-7, -6, -6, 3], "900 K": [-1, -1, 0, 9]}, "c": {"300 K": [-14, -14, -15, -3], "600 K": [-11, -11, -11, -4], "900 K": [-3, -3, -3, -1]}}, "conductivity_over_relaxation_time_1e18_per_ohm_m_s": {"300 K": [130, 130, 130, 120], "600 K": [130, 130, 130, 130], "900 K": [130, 130, 130, 130]}, "conductivity_over_relaxation_time_by_axis_1e18_per_ohm_m_s": {"a": {"300 K": [100, 100, 100, 100], "600 K": [110, 110, 110, 100], "900 K": [110, 110, 110, 110]}, "c": {"300 K": [190, 190, 190, 170], "600 K": [190, 190, 180, 170], "900 K": [180, 180, 180, 180]}}, "undoped_seebeck_coefficient_microvolt_per_K": {"300 K": -9, "600 K": -8, "900 K": -2}, "undoped_seebeck_coefficient_with_scattering_by_density_of_states_microvolt_per_K": {"300 K": 12, "600 K": 24, "900 K": 25}, "undoped_seebeck_coefficient_by_axis_microvolt_per_K": {"a": {"300 K": -5, "600 K": -7, "900 K": -1}, "c": {"300 K": -14, "600 K": -11, "900 K": -3}}, "undoped_conductivity_over_relaxation_time_1e18_per_ohm_m_s": {"300 K": 130, "600 K": 130, "900 K": 130}, "undoped_conductivity_over_relaxation_time_by_axis_1e18_per_ohm_m_s": {"a": {"300 K": 100, "600 K": 110, "900 K": 110}, "c": {"300 K": 190, "600 K": 190, "900 K": 180}}, "undoped_carriers_of_each_sign_per_cm3": {"300 K": 1.3e+21, "600 K": 1.4e+21, "900 K": 1.5e+21}, "fermi_level_below_the_valence_band_top_eV": {"300 K": [0.61, 0.61, 0.62, 0.69], "600 K": [0.62, 0.62, 0.63, 0.7], "900 K": [0.63, 0.63, 0.63, 0.7]}, "conductivity_mass_in_electron_masses": {"300 K": [0.64, 0.64, 0.63, 0.6], "600 K": [0.62, 0.62, 0.62, 0.61], "900 K": [0.63, 0.63, 0.63, 0.64]}, "seebeck_mass_in_electron_masses": {"300 K": [0.9, 0.91, 0.94, 1.2], "600 K": [0.96, 0.96, 0.98, 1.1], "900 K": [0.99, 0.99, 1.0, 1.1]}, "highest_power_factor_over_relaxation_time_1e10_W_per_m_K2_s": {"900 K": 0.3}, "doping_at_that_power_factor_per_cm3": {"900 K": 1e+21}, "seebeck_coefficient_at_that_power_factor_microvolt_per_K": {"900 K": 5}, "overlap_of_these_bands_eV": 1.05}, "ground_state": {"method": "r²SCAN", "program": "dft", "energy_above_hull_meV_per_atom": 0, "magnetic_order": "none"}, "notes_on_the_results": {"notes": ["The undoped crystal's own electrons and holes change the coefficient by 10 μV/K or more up to 10²¹ per cm³ at 300 K, up to 10²¹ at 600 K and up to 10²¹ at 900 K, and the second set's often at heavier doping and lower temperature too. Those values, of which some even have their sign reversed, hang on the overlap, and on giving electrons and holes the same relaxation time. r²SCAN can close a real gap. HSE06 gives these bands no gap.", "The bands have an overlap of 1.05 eV, against an overlap of 1.06 eV without spin–orbit coupling. A narrow gap or an overlap can change much with the method, and these results with it.", "Within 0.3 eV of their top, the valence bands have maxima at Γ (one valley).", "BoltzTraP2 interpolated the bands from 689 k-points that symmetry leaves distinct, and misses further points in and around the overlap by about 5 meV.", "If the real crystal has a gap, even HSE06 may leave it too narrow or closed, since the structure was relaxed without one, which can move the bonds that set it.", "The undoped values hang on the overlap, and the coefficient above all on the assumption that electrons and holes have the same relaxation time. At 300, 600 and 900 K the two sets disagree even in its sign, so the bands alone don't settle it.", "The highest power factor is sought among the dopings of 10¹⁷ to 10²¹ per cm³ that give the coefficient the carriers' own sign, and leave the Fermi level within 0.5 eV of the overlap. At 900 K it is still rising at one of those limits. At 300 and 600 K there is no such doping. At 900 K its coefficient is under 100 μV/K in size, so the carriers' own conduction of heat would leave a poor thermoelectric.", "The remaining notes are on the crystal's structure and ground state.", "By the formula's charges, there are holes on its Ag or its anions, which r²SCAN may spread too far. So the real crystal may have moments or a gap, as most other salts with such holes do in our calculations."]}, "run_times": {"this_property": ["r²SCAN+SOC single point with band energies, 4 runs (10 atoms, 7×7×7 k-mesh): from 25 s (bands at 30 k-points) to 49 s (bands at 265 k-points) on 16 vCPUs, summing to 2.7 min.", "BoltzTraP2, band interpolation and Boltzmann transport (10 atoms, 4 bands, 689 irreducible k-points): 15 s on 4 vCPUs (AMD EPYC).", "BoltzTraP2, band interpolation and search for valleys (10 atoms, 4 bands, 689 irreducible k-points): 14 s on 4 vCPUs (AMD EPYC).", "Together these used 45 vCPU-minutes."]}}